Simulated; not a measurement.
{"formula": "SrCaRu2Si2", "space_group": "P4mm", "property": "electric field gradients and quadrupole couplings", "method": {"name": "r²SCAN", "program": "dft", "known_error": "In our tests on 74 crystals, 83 quadrupole couplings of various elements lay typically 10% from the measured ones, and within 25% four times in five, though small ones can be far off."}, "notes": ["The gradients are for atoms at rest. Vzz is the tensor's principal value of largest size. A coupling is the size of eQVzz/h, for the isotope's tabulated quadrupole moment Q (Stone, IAEA, INDC(NDS)-0833, 2021). A site's number counts its element's sites in the structure's order."], "caution": "Some of these results are doubtful; see the notes after them.", "structure": {"cell": {"a": 4.273, "c": 7.052}, "sites": [["Sr", "1a", 0, 0, 0], ["Ca", "1b", 0.5, 0.5, 0.3704], ["Ru", "2c", 0.5, 0, 0.6669], ["Si", "1a", 0, 0, 0.5143], ["Si", "1b", 0.5, 0.5, 0.8237]], "relaxed_in": "r²SCAN", "starting_structure": "a calculated one from the Open Quantum Materials Database"}, "values": {"sites": {"Sr": {"Vzz_1e21_V_per_m2": -3.78, "asymmetry": 0.0, "isotope": "87Sr", "quadrupole_coupling_size_MHz": 27.9, "highest_NQR_line_MHz": 4.64}, "Ca": {"Vzz_1e21_V_per_m2": -0.56, "asymmetry": 0.0, "Vzz_axis": "along c (towards a neighbouring Si)", "isotope": "43Ca", "quadrupole_coupling_size_MHz": 0.548, "highest_NQR_line_MHz": 0.117}, "Ru": {"Vzz_1e21_V_per_m2": 9.58, "asymmetry": 0.02, "isotope": "101Ru", "quadrupole_coupling_size_MHz": 107, "highest_NQR_line_MHz": 32.0}, "Si1": {"Vzz_1e21_V_per_m2": 1.58, "asymmetry": 0.0}, "Si2": {"Vzz_1e21_V_per_m2": 1.47, "asymmetry": 0.0}}}, "ground_state": {"method": "r²SCAN", "program": "dft", "energy_above_hull_meV_per_atom": 8, "magnetic_order": "none"}, "notes_on_the_results": {"notes": ["At Sr, Ru, Si1 and Si2, a coarser mesh of k-points may change the gradient by up to a quarter, or by 0.04 × 10²¹ V/m² where it is small."]}, "run_times": {"this_property": ["r²SCAN single point with electric field gradients (6 atoms, 3,072 k-points): 12 s on 16 vCPUs (AMD EPYC).", "r²SCAN single point with electric field gradients (6 atoms, 1,440 k-points): 24 s on 4 vCPUs (AMD EPYC).", "Together these used 4.8 vCPU-minutes."]}}